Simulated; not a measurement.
{"molecule": "WBr3", "what": "The cross section and rate for the ionisation of tungsten tribromide by electrons, with its polarisability, in the gas", "formula": "Br3W", "about": "Each species is calculated as one molecule in vacuum, in its lowest form found. Molecules are chosen to fill series, and some have never been made.", "series": ["The ions of MBr3, in the gas", "The ions of WX3, in the gas", "The ions of WClₙBr3, in the gas", "The ions of WCl₃₋ₙBrₙ, in the gas", "The ions of WBrₙ, in the gas"], "method": {"structure": "The lowest form found of the neutral, a quartet, from starts that the learned potential OrbMol-v2 proposed. It was relaxed in ωB97X-D3(BJ), in PySCF.", "cross_section": "The binary-encounter-Bethe (BEB) model of Kim and Rudd (Phys. Rev. A 50, 3954), a formula with no fitted constant, on the binding and kinetic energies of Hartree–Fock orbitals from PySCF 2.15.1. Those are in def2-TZVP. The level with the largest share (85%) of the orbital that ωB97X-D3(BJ)'s ion lacks is moved to ωB97M-V's vertical ionisation energy, as is any that lies above that, and the others keep Hartree–Fock's energies, which are often too deep. The rates depend strongly on those levels, so they're rougher than the peak. It's the total over all the ions that a collision gives, but leaves out excitation followed by autoionisation. Orbitals of like energies are listed together. Atoms beyond Ne have that basis uncontracted, and SBKJC core potentials, after Huo and Kim (Chem. Phys. Lett. 319, 576). Ionisation from those cores is left out.", "on_G₀W₀'s_levels": "The same sum, on ωB97X-D3(BJ)'s orbitals in that basis, with their binding energies from PySCF's G₀W₀ (density-fitted, by analytic continuation), and with no level moved. Each estimates a band of the photoelectron spectrum, without spin–orbit coupling, though beyond about 20 eV a real band often breaks up into satellites. Levels that DFT puts deeper than 40 eV only keep DFT's energies, and are marked so. A level's make-up is Löwdin's, in the free atoms' orbitals. Each spin has levels of its own, which only roughly stand for the ion's multiplets.", "dipole_and_polarisability": "ωB97M-V without its VV10 term, in PySCF, with all electrons in x2c-TZVPPall and diffuse functions. The polarisability is the electronic part alone, from the dipole in small static fields."}, "checks_against_measurements": ["On 1 measured peak cross section of a transition metal's compound, BEB on Hartree–Fock's levels is off by 0.30 Å² (2.0%), but that is too few to judge. BEB on G₀W₀'s levels is off by 9.7%.", "The rates, and the cross sections away from the peak, aren't checked.", "On 23 measured first photoelectron bands of transition metals' compounds (mostly closed shells), G₀W₀ is off by a mean of 0.25 eV (2.6%) and at most 0.7 eV, which passes the limit of 5% that was set beforehand. Their deeper levels aren't checked.", "On 16 measured polarisabilities (of hydrides, halides, three metallocenes and OsO4), ωB97M-V is off by a mean of 0.31 Å³ (3.6%), which passes the limit of 6% that was set beforehand, as do its trends. It had no case like this one, so this counts as unchecked."], "vertical_ionisation_energy_eV": {"ωB97M-V": 8.28, "PBE0-D3(BJ)": 8.13, "r²SCAN-D4": 7.94, "B2GP-PLYP-D3(BJ)": 7.97, "CCSD(T)": 8.09}, "Hartree–Fock_orbitals_[binding_eV,kinetic_eV,electrons]": [[10.1, 35.2, 2, "moved to the ionisation energy"], [11.4, 18.4, 1], [11.4, 37.4, 1], [11.7, 18.5, 1], [12.1, 17.6, 3], [12.4, 17.6, 5], [13.5, 22.2, 2], [13.8, 23.6, 2], [14.1, 30.3, 2], [14.4, 19.4, 1], [14.7, 21.3, 1], [28.3, 14.2, 6], [51.5, 51.5, 1], [53.7, 50.1, 2], [57.3, 49.5, 2], [58.5, 48.8, 1], [94.0, 37.0, 1], [97.2, 36.2, 1]], "BEB_cross_section_Å²": {"10 eV": 0.34, "12 eV": 0.805, "15 eV": 3.25, "20 eV": 7.58, "30 eV": 12.5, "50 eV": 15.9, "70 eV": 16.2, "100 eV": 15.2, "200 eV": 11.6, "500 eV": 6.58, "1000 eV": 3.94}, "its_peak": {"eV": 64, "Å²": 16.2}, "BEB_rate_coefficient_for_Maxwellian_electrons_m³_per_s": {"kT = 2 eV": {"value": 6e-16, "with_the_methods'_highest_and_lowest_ionisation_energies": [6e-16, 6.9e-16]}, "kT = 3 eV": {"value": 4.4e-15, "with_the_methods'_highest_and_lowest_ionisation_energies": [4.4e-15, 4.8e-15]}, "kT = 5 eV": {"value": 2.7e-14, "with_the_methods'_highest_and_lowest_ionisation_energies": [2.7e-14, 2.8e-14]}, "kT = 10 eV": {"value": 1.3e-13, "with_the_methods'_highest_and_lowest_ionisation_energies": [1.3e-13, 1.3e-13]}}, "on_G₀W₀'s_levels": {"G₀W₀_levels_[binding_eV,kinetic_eV,electrons,make-up]": [[8.3, 40.0, 2, "60% W 5d, 39% Br 4p"], [9.4, 36.9, 1, "77% W 5d, 21% W 6s"], [11.0, 18.7, 2, "100% Br 4p"], [11.4, 18.0, 3, "92% Br 4p"], [11.7, 18.0, 5, "97% Br 4p"], [12.2, 24.1, 2, "61% Br 4p, 39% W 5d"], [12.6, 23.1, 2, "74% Br 4p, 23% W 5d"], [12.9, 24.2, 2, "68% Br 4p, 28% W 5d"], [13.6, 20.1, 2, "76% Br 4p"], [24.2, 14.4, 6, "92% Br 4s"], [47.8, 51.0, 1, "100% W 5p", "DFT's"], [49.4, 50.0, 2, "98% W 5p", "DFT's"], [50.9, 49.7, 3, "99% W 5p", "DFT's"], [85.7, 37.2, 2, "99% W 5s", "DFT's"]], "BEB_cross_section_Å²": {"10 eV": 0.35, "12 eV": 1.2, "15 eV": 4.49, "20 eV": 9.25, "30 eV": 14.7, "50 eV": 18.1, "70 eV": 18.2, "100 eV": 17.1, "200 eV": 12.8, "500 eV": 7.24, "1000 eV": 4.31}, "its_peak": {"eV": 61, "Å²": 18.4}, "BEB_rate_coefficient_for_Maxwellian_electrons_m³_per_s": {"kT = 2 eV": 7.8e-16, "kT = 3 eV": 5.7e-15, "kT = 5 eV": 3.3e-14, "kT = 10 eV": 1.5e-13}, "agreement": "Its first level, at 8.31 eV, is 2% below ωB97M-V's vertical ionisation energy without its spin–orbit shift. Its peak is 13% above that on Hartree–Fock's levels, and its rate at kT = 3 eV is 29% above theirs."}, "in_ωB97M-V": {"dipole_moment_D": 0.0, "mean_polarisability_Å³": 15.9}, "atoms_in_ωB97X-D3(BJ)_Å": "W 0.000 0.000 0.000; Br -0.490 1.142 -2.036; Br -1.681 -0.224 1.677; Br 2.171 -0.917 0.362", "run_times": ["ωB97X-D3(BJ) relaxations of a neutral species, with its vibrations, and its single points in four functionals and with spin–orbit coupling, and its ions at that structure, its Hartree–Fock orbitals and its dipole in small fields, in PySCF (4 atoms): 1,493 s on 8 vCPUs (AMD EPYC).", "ωB97X-D3(BJ) single points of a neutral and its cation, with the neutral's Hartree–Fock orbitals and G0W0 levels, in PySCF (4 atoms): 208 s on 4 vCPUs (AMD EPYC)."]}